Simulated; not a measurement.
{"film": "amorphous In–Ga–Zn oxide (In:Ga:Zn = 3:2:1)", "defect": "one added O", "series": "Added O atoms in amorphous In–Ga–Zn oxide (In:Ga:Zn = 3:2:1), from site to site", "method": "Plane-wave PAW DFT in our DFT code, at the one k-point (¼, ¼, ¼) and at the film's own fixed lattice. r²SCAN found the structures, with the middle of a smooth cutoff at 330 eV in the searches and then at 540 eV. HSE06, DD-PBE0 and HISS are single points at those structures, at 510 eV. DD-PBE0 has 1/ε∞ = 0.267 of exact exchange, by the film's calculated ε∞, and HISS is a double range-separated hybrid. An even number of electrons was relaxed without spin, and then tested for a lower magnetic state in r²SCAN, but in the hybrids only at a peroxide's saddles with a narrow gap. \"HSE06, relaxed\" is no single point, but has each structure converged again in HSE06. At each charge DFT relaxed starting structures about the site. Where a first round of those gave a form of the wanted sort, with an even number of electrons, a learned potential proposed more. The lowest form of that sort was taken, which needn't be the lowest in the cell. Where hops were searched, it then settled, step by step, into any lower minimum that it reaches with its charge kept, either over less than 0.2 eV or, if that minimum is no hop away, by a way no higher than its lowest hop. The film wasn't annealed about it. At −2 the added O is an oxide ion like the rest, and is taken to be the one that is left over when all O are matched to the perfect film's sites by the least movement. At 0 two O are bonded, as a peroxide. The first starts lay within about 3.5 Å of the chosen O, and were followed wherever they relaxed to. The charge −1, which has one hole within 4.2 Å of the added O, was searched from their forms. A single hole counts as trapped if two atoms have at least 0.45 of its spin in r²SCAN, by Hirshfeld's moments. r²SCAN tends to spread a hole, and to distort the film too little about it. It may find none where a hybrid would, and the hybrids' single points may bind one too weakly. That, or a missed form, would make the correlation energy U too low. So a hole was also relaxed in HSE06 directly, with the metals pushed back from one O near the defect, and the spin set there. It began from r²SCAN's lowest minimum, or from the form with no hole, and r²SCAN's starts may include its result. In \"HSE06, relaxed\", levels and comparisons between sites take the lower of the two forms, unless that hole went over 4.2 Å away. Where it's over 0.1 eV the lower, those comparisons leave out the other methods' values that involve this charge, as a film's means always do. They leave out those values in every method where HSE06's hole didn't stay at the defect, and r²SCAN's lies over 0.2 eV above one that spread or went elsewhere. A formation energy has the Fermi level at the same method's conduction edge, counts O from ½O₂ at rest, and has Kumagai and Oba's correction for a charge's images. A level (q/q′) is the Fermi level at which those charges' lowest forms tie. Unless they say otherwise, levels are counted from the same method's conduction edge in the perfect cell, with its atoms at rest, so a positive one is in the band. The valence edge is that cell's highest filled level, and a level under it means that the holes would rather be in the band. Two charges' forms may lie at different places, and what is calculated from both then includes the energy of that move. The edges are from a 2×2×2 mesh through Γ. Electrons that spread over more than a quarter of the atoms are the band's, and give no value. Atoms' charges and spins, lengths and harmonic wavenumbers are r²SCAN's, the last with all but the defect's own atoms held. A free energy adds the ideal gases, those atoms' modes and an O₂'s spin states, less the chosen O's three modes for each O of the film that those atoms include or replace, and no other change in the film's vibrations or edges. To see whether the glass itself had relaxed, each of r²SCAN's forms was undone and relaxed, which can miss a gain. A form one hop away wasn't, and may include one. It's the end of a hop that was recorded, and others may end lower. In, Ga and Zn count as bonded to O, F or N within 2.65, 2.35 and 2.5 Å, and to Cl within 0.35 more. Two anions are bonded within 2.1 Å, or 2.3 with Cl. A metal's count of O leaves out an added O₂. Its bond to O is broken or made if it passes that length by 0.15 Å on both sides. Coordinates are in Å from the middle of the defect's anions, or from the O that has most of a lone hole, as are a form's distances to the chosen site and to other forms. The film's change leaves out any atom that is added or taken out, with its bonds.", "film's_making": "The film is modelled by 8 cubic, periodic and stoichiometric cells of 174 atoms, with no surface and no hydrogen of their own. A learned potential cooled each from a melt, at 10 K/ps from 1,900 to 700 K, at no pressure. r²SCAN relaxed the cells to zero pressure, though a cube keeps a shear stress of about 1 GPa, and aged them: it put a vacancy (neutral, and +2) or a proton at each O, or a hydride beside each metal atom, relaxed, undid that and relaxed again, and kept any form that was over 0.04 eV lower with no O–O or metal–metal bond. A wider search can still find lower ones. A sputtered or ALD film isn't made so, and its structure may differ.", "known_errors": "At 30 sites of ten such defects in three compositions, r²SCAN's search was repeated with up to twice the starts and other random shakes. Of their 55 forms, 51 kept their energy within 0.05 eV. The other four differed by 0.3 to 0.5 eV (20 to 35% of r²SCAN's mean gap), two each way, so a search can miss a lower form. In cells four times as large, relaxed again in r²SCAN at the lower cutoff and with no new search, 55 formation energies moved by 0.13 eV, and 39 levels by 0.12 (root mean squares; both about 9% of that gap). Those of charged added O, of two holes and of two trapped electrons moved by up to 0.5. At the same structures, 16 r²SCAN levels differed in VASP by 0.04 eV, and 47 formation energies by 0.08 (root mean squares; 3 and 6% of that gap). From each method's conduction edge, 27 two-electron levels of added O, and of N, F or Cl in an O's place, lay on average 0.60 eV higher in r²SCAN than in the RPA with G₀W₀'s edge, and 0.42 higher in HSE06 (20 and 14% of G₀W₀'s gap). DD-PBE0's and HISS's differed from the RPA's by 2 and 4% of it (root mean squares).", "lab_check": "No energy or level of this defect in an amorphous film was compared with a measurement, so those and their trends with composition are unchecked. We found no sound measured energy of a peroxide of In, Ga or Zn. In crystals, the enthalpies of making Li₂O₂, SrO₂ and BaO₂ from their metals' oxides and O₂ were compared with measured ones, at 298 K and with r²SCAN's harmonic modes. HSE06's were too high by 0.29 eV for each added O (a root mean square; 49% of their size), which misses our bar of 0.2 eV, DD-PBE0's by 49%, HISS's by 41% and r²SCAN's by 27%. HSE06's changes between metals were off by 17% of the measured changes, within our bar of 50%. HSE06's gap of amorphous InGaZnO₄ is 21% under measured ones, and DD-PBE0's and HISS's are 8 to 9% over.", "cell": {"atoms": "In36 Ga24 Zn12 O102", "side_Å": 13.08, "film's_density_g/cm³": 6.15}, "site": "cell 2, site 82, an O that was chosen at random, apart from its cell's others", "cell's_gap_eV": {"r²SCAN": 1.1, "HSE06": 2.18, "DD-PBE0": 3.04, "HISS": 3.07, "HSE06, relaxed": 2.29}, "calculated_static_permittivity_in_the_correction": 14.0, "charges": [{"charge": "0", "starting_structures": "39", "it_is": "a peroxide ion", "bonds": ["O–O at 1.521 Å"], "its_anions": [{"atom": "O", "its_metals_(and_how_many_O_each_has)": "Zn at 2.10 Å (5 O), In at 2.13 Å (6 O), In at 2.37 Å (6 O)", "Bader_charge_e": -0.72}, {"atom": "O", "its_metals_(and_how_many_O_each_has)": "Ga at 2.08 Å (5 O), In at 2.27 Å (6 O), In at 2.58 Å (6 O)", "Bader_charge_e": -0.73}], "from_the_chosen_site_Å": 0.42, "film's_change": {"furthest_move": "O by 0.35 Å"}, "atoms_within_3.5_Å_xyz": "O -0.59 0.44 -0.18; O 0.59 -0.44 0.18; In -1.13 -1.21 1.43; In -0.93 -0.83 -1.86; Ga 2.15 -0.04 -1.15; Zn -0.17 2.48 0.09; O -1.08 -2.44 -0.36; O 2.07 1.67 -0.59; O 0.90 -0.12 -2.62; O -1.31 0.48 2.59; O 2.67 -1.71 -0.46; In 0.99 -3.14 -0.26; O -2.05 2.67 0.55", "its_own_atoms'_wavenumbers_cm⁻¹": [819, 466, 430, 316, 246, 225], "formation_energy_eV": {"r²SCAN": 0.76, "HSE06": 1.03, "DD-PBE0": 1.02, "HISS": 1.02, "HSE06, relaxed": 1.01}, "to_add_for_a_free_energy_eV": {"against": "0.2 bar of O₂"}}, {"charge": "−1", "starting_structures": "8, of which 6 spread the hole over many atoms", "its_anions": [{"atom": "O", "its_metals_(and_how_many_O_each_has)": "Ga at 1.91 Å (5 O), In at 2.08 Å (5 O), In at 2.11 Å (6 O)", "Bader_charge_e": -1.09, "spin": 0.34}], "atoms_with_at_least_0.1_of_the_hole's_spin": [{"atom": "O", "its_metals_(and_how_many_O_each_has)": "Ga at 1.91 Å (5 O), Zn at 1.98 Å (5 O), Ga at 2.01 Å (5 O)", "Bader_charge_e": -1.06, "spin": 0.43, "is_the_defect's_own_atom": false}, {"atom": "O", "its_metals_(and_how_many_O_each_has)": "Ga at 1.91 Å (5 O), In at 2.08 Å (5 O), In at 2.11 Å (6 O)", "Bader_charge_e": -1.09, "spin": 0.34, "from_the_first_Å": 2.18, "is_the_defect's_own_atom": true}], "from_the_chosen_site_Å": 3.4, "film's_change": {"furthest_move": "O by 1.03 Å", "move_over_0.5_Å": "1 O", "bonds_broken": "1 In–O", "bonds_made": "1 In–O"}, "atoms_within_3.5_Å_xyz": "O 0.00 0.00 0.00; Ga 0.48 -0.60 1.75; In -1.22 1.65 -0.33; In 0.72 -0.53 -1.92; O 2.07 -0.46 0.53; O -1.31 0.29 -2.30; O -0.94 0.36 2.47; O 0.12 -2.59 -1.51; O 2.21 1.05 -1.94; O 0.42 -2.46 1.88; O -3.05 0.69 -0.07; Ga 3.09 1.03 -0.10; O -0.49 2.98 -1.76", "formation_energy_eV": {"r²SCAN": 0.54, "HSE06": 0.85, "DD-PBE0": 0.48, "HISS": 0.45, "HSE06, relaxed": 0.8}, "of_which_the_images'_correction_in_r²SCAN_eV": 0.08, "the_hole_as_it_relaxed_in_HSE06_directly,_with_that_method's_lengths_and_spins": {"its_anions": [{"atom": "O", "its_metals_(and_how_many_O_each_has)": "Ga at 1.87 Å (5 O), In at 2.02 Å (5 O), In at 2.07 Å (6 O)"}], "atoms_with_at_least_0.1_of_the_hole's_spin": [{"atom": "O", "its_metals_(and_how_many_O_each_has)": "Ga at 1.87 Å (5 O), Zn at 2.14 Å (5 O), In at 2.24 Å (6 O)", "spin": 0.58, "is_the_defect's_own_atom": false}, {"atom": "O", "its_metals_(and_how_many_O_each_has)": "Zn at 1.97 Å (5 O), Ga at 1.97 Å (5 O), In at 2.25 Å (6 O), In at 2.25 Å (6 O)", "spin": 0.23, "from_the_first_Å": 2.44, "is_the_defect's_own_atom": false}], "from_the_chosen_site_Å": 3.26, "from_the_other_charges'_forms_Å": {"0": 2.9, "−2": 0.6}, "film's_change": {"furthest_move": "O by 1.00 Å", "move_over_0.5_Å": "2 O", "bonds_broken": "3 In–O and 1 Zn–O", "bonds_made": "2 In–O and 1 Zn–O"}, "formation_energy_eV": {"HSE06, relaxed": 0.89}}}, {"charge": "−2", "starting_structures": "39, of which 1 shared their charge with a band, or had no bond to hold it", "it_is": "an oxide ion", "its_anions": [{"atom": "O", "its_metals_(and_how_many_O_each_has)": "Ga at 1.86 Å (5 O), In at 2.03 Å (5 O), In at 2.11 Å (6 O)", "Bader_charge_e": -1.29}], "from_the_chosen_site_Å": 3.47, "film's_change": {"furthest_move": "O by 1.32 Å", "move_over_0.5_Å": "2 O", "bonds_broken": "1 In–O", "bonds_made": "2 In–O"}, "atoms_within_3.5_Å_xyz": "O 0.00 0.00 0.00; Ga 0.90 -0.52 1.54; In -0.93 1.72 -0.53; In 1.12 -0.50 -1.72; O 2.42 -0.48 0.25; O -0.86 0.23 -2.50; O -0.41 0.34 2.66; O -2.79 0.82 -0.35; O 0.51 -2.58 -1.61; O 0.83 -2.39 1.82; In -2.75 -0.70 -1.76; O -1.07 3.17 0.93; O 2.58 1.08 -2.08", "its_own_atoms'_wavenumbers_cm⁻¹": [697, 522, 261], "formation_energy_eV": {"r²SCAN": -0.34, "HSE06": -0.44, "DD-PBE0": -1.2, "HISS": -1.4, "HSE06, relaxed": -0.51}, "of_which_the_images'_correction_in_r²SCAN_eV": 0.34, "to_add_for_a_free_energy_eV": {"against": "0.2 bar of O₂", "100 °C": 0.4}}], "between_the_charges'_forms_in_r²SCAN_Å": {"0 and −1": 3.1, "0 and −2": 3.2, "−1 and −2": 0.4}, "levels_from_the_conduction_edge_eV": {"(0/−2)": {"r²SCAN": -0.55, "HSE06": -0.73, "DD-PBE0": -1.11, "HISS": -1.21, "HSE06, relaxed": -0.76}, "(0/−1)": {"r²SCAN": -0.22, "HSE06": -0.18, "DD-PBE0": -0.54, "HISS": -0.57, "HSE06, relaxed": -0.21}, "(−1/−2)": {"r²SCAN": -0.88, "HSE06": -1.29, "DD-PBE0": -1.68, "HISS": -1.85, "HSE06, relaxed": -1.31}}, "those_levels_over_the_valence_edge_eV": {"(0/−2)": {"r²SCAN": 0.55, "HSE06": 1.45, "DD-PBE0": 1.93, "HISS": 1.86, "HSE06, relaxed": 1.53}, "(0/−1)": {"r²SCAN": 0.88, "HSE06": 2.01, "DD-PBE0": 2.5, "HISS": 2.5, "HSE06, relaxed": 2.08}, "(−1/−2)": {"r²SCAN": 0.22, "HSE06": 0.89, "DD-PBE0": 1.36, "HISS": 1.21, "HSE06, relaxed": 0.98}}, "correlation_energy_U,_the_second_electron's_level_less_the_first's_eV": {"r²SCAN": -0.66, "HSE06": -1.11, "DD-PBE0": -1.14, "HISS": -1.29, "HSE06, relaxed": -1.1}, "stablest_of_these_charges_at_the_conduction_edge,_before_any_hop": {"r²SCAN": "−2", "HSE06": "−2", "DD-PBE0": "−2", "HISS": "−2", "HSE06, relaxed": "−2"}, "those_methods_agree_on_it": true, "note_on_the_runs": "A run of rough relaxations has up to four, with the time of all and the steps of the longest.", "run_times": ["rough r²SCAN relaxations of a search, in our DFT code, 32 runs (174 to 175 atoms): 158 to 2,337 s each on 4 vCPUs (AMD EPYC, Intel Xeon).", "relaxations with a learned potential, and not DFT, 2 runs (175 atoms): 8 to 13 s each on one shared H100.", "r²SCAN relaxation and single point, in our DFT code, 4 runs (174 to 175 atoms): 163 to 404 s each on 8 vCPUs (AMD EPYC).", "single points in HSE06, DD-PBE0, HISS, with the search for lower states, in our DFT code, 3 runs (175 atoms): 43 to 135 s each on one H100.", "HSE06 relaxation and single point, in our DFT code, 4 runs (175 atoms): 24 to 59 s each on one H100.", "r²SCAN force constants by finite differences, in our DFT code, 3 runs (174 to 175 atoms): 191 to 862 s each on 8 vCPUs (AMD EPYC, Intel Xeon).", "the molecule O₂ in each method, in our DFT code (2 atoms): 291 s on 8 vCPUs (AMD EPYC).", "rough r²SCAN relaxations of a search, in our DFT code (174 atoms): 60 s on 8 vCPUs (AMD EPYC).", "single points in HSE06, DD-PBE0, HISS, with the search for lower states, in our DFT code (174 atoms): 42 s on one H200.", "HSE06 relaxation and single point, in our DFT code (174 atoms): 20 s on one H200.", "single points in r²SCAN, HSE06, DD-PBE0, HISS, with the search for lower states, in our DFT code (174 atoms): 122 s on one H200.", "single points in HSE06, with the search for lower states, in our DFT code (174 atoms): 36 s on one H200."]}